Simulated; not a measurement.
{"conductor": "Rh (fcc)", "boundary": "Σ11 (113)[1-10] symmetric tilt boundary", "disorientation_deg": 50.5, "guest": "Mo", "series": ["The resistance that guests add to the Σ11 (113)[1-10] symmetric tilt boundary of Rh (fcc)", "The resistance that Mo adds to conductors' grain boundaries"], "method": "Landauer transmission at zero bias between two semi-infinite perfect crystals, from plane-wave PAW DFT in our DFT code, in r²SCAN, PBEsol and LAK (the meta-GGA of Lebeda, Aschebrock and Kümmel), all on one structure. The junction's potential comes from a slab of 45 atoms, with about 15 Å or more of each crystal, k-points that span 38 Å or more, a Gaussian smearing of 0.1 eV and no search for lower electronic states. Each crystal's potential comes from a bulk run of its own. The plane waves fade out smoothly around 450 eV in r²SCAN, 360 eV in PBEsol and 570 eV in LAK. The conductance per area, G, is averaged over the electrons' energies at 300 K, with the atoms at rest, and is summed over 1,133 inequivalent k-points in r²SCAN, which the program refined. With G₁ and G₂ the perfect crystals' ballistic conductances, the specific resistance is 1/G − (1/G₁ + 1/G₂)/2, a formula that takes the arriving electrons' directions to be randomised. 1 fΩ m² is 10⁻¹⁵ Ω m². Those sizes and methods are of the cell with 8.35 guests per nm². The clean boundary has the same cutoffs, in its own repeat.", "structure_found_by": "The clean boundary is flat, ordered and at 0 K. 3,020 trials on interatomic potentials, ranked by the learned potential PET-MAD, proposed its forms. r²SCAN relaxed the best in a periodic bicrystal, whose boundaries are about 14 Å apart, and this is the lowest that ended soundly, or the simplest that ties with it. It was then set between two perfect crystals at r²SCAN's lattice, which were held at the offset of that bicrystal's grains, and r²SCAN relaxed the 22 Å between them again, in a slab with about 7 Å or more of each. At 1.19 guests per nm², a learned potential proposed the guest's sites, r²SCAN relaxed 4 of them, and the lowest sound one was taken. Each denser cell starts from that site in a smaller repeat, with no new search, so it needn't be the lowest form at its coverage, and whether it would form wasn't calculated. Every cell was relaxed as a bicrystal with guests at one of its two boundaries, whose grains could part and slide, and then between perfect crystals as the clean one was. The guests are an ordered array, and not a random one. The dilute guest had no moment over 0.1 μB, so no cell has spin.", "tests": "On 15 ordered grain boundaries in 11 conductors, 25 Å of each crystal in the slab changed the resistance by at most 0.5%. Relaxing a region about 10 Å thicker around each of those boundaries changed its resistance by at most 2%. As a second code, SIESTA with TBtrans repeated 200 of our smaller ordered boundaries in PBEsol, on the same structures and by the same formula. Of those, 95 had a guest, and 183 were drawn at random. It gave no result on 2 more. Our DFT code's whole resistance differed from SIESTA's by a median 1.3%, and by at most 20%. In seven null tests, in which the guest was the host's own atom in a shaken supercell, the resistance came within 1.5% of the clean boundary's, and our margin for a real change is twice that. Without the refined run, what the guests add in the main method moved by a median 0.2% of the clean boundary's resistance, and by at most 3%, in 51 cells of 19 cases. A null test at copper's coherent twin was then 3.6% off, so without that run the margin is 7% at a boundary that reflects under a tenth.", "lab_check": "We found no usable measurement of what a known amount of an impurity adds to a boundary's resistance. On elemental metals' clean boundaries this method missed its lab check, as in earlier studies, since real polycrystals resisted up to several times as much.", "the_dilute_site": {"about": "In r²SCAN, PBEsol and RPBE, on r²SCAN's structures, scaled to each method's lattice, at a fixed length and at 0 K. A negative energy favours the boundary over the guest's lowest site in the bulk. In 20 tests, twice the area moved such an energy by about 0.04 eV on average (3 to 6% of the mean size), and by 0.2 eV at most. The lab check above isn't of these energies.", "sort": "in place of Rh", "distance_from_the_boundary's_plane_A": 1.26, "segregation_energy_eV": {"r²SCAN": -0.01, "PBEsol": -0.01, "RPBE": -0.01}}, "by_coverage": [{"guests_per_nm2": 1.19, "guests'_spacing_along_their_rows_and_between_those_A": [8.9, 9.4], "doubts": ["Some of these results are doubtful; see the notes after them."], "results": {"r²SCAN": {"specific_resistance_fOhm_m2": 0.234, "conductance_per_fOhm_m2": 1.521, "perfect_crystal's_ballistic_conductance_per_fOhm_m2": 2.36, "percent_of_channels_reflected": 35.6, "program's_estimate_of_the_k_sum's_error_in_the_conductance_percent": 0.8}, "PBEsol": {"specific_resistance_fOhm_m2": 0.24, "conductance_per_fOhm_m2": 1.502, "perfect_crystal's_ballistic_conductance_per_fOhm_m2": 2.35, "percent_of_channels_reflected": 36.0, "program's_estimate_of_the_k_sum's_error_in_the_conductance_percent": 0.9}, "LAK": {"specific_resistance_fOhm_m2": 0.227, "conductance_per_fOhm_m2": 1.546, "perfect_crystal's_ballistic_conductance_per_fOhm_m2": 2.38, "percent_of_channels_reflected": 35.0, "program's_estimate_of_the_k_sum's_error_in_the_conductance_percent": 0.8}}, "clean_boundary's_specific_resistance_fOhm_m2": {"r²SCAN": 0.194, "PBEsol": 0.201, "LAK": 0.186}, "added_resistance_fOhm_m2": {"r²SCAN": 0.04, "PBEsol": 0.039, "LAK": 0.04}, "added_as_percent_of_the_clean": {"r²SCAN": 21, "PBEsol": 19, "LAK": 22}, "agreement": "All 3 methods with a value have it raise the resistance, by 19% to 22%.", "in_r²SCAN": {"guest's_neighbours_within_1.25_times_its_shortest_bonds_A": {"Rh": [2.49, 2.63, 2.63, 2.63, 2.63, 2.64, 2.68, 2.68, 2.73, 2.75, 2.75]}, "widening_over_the_clean_boundary_A": 0.01, "grains'_slide_from_the_start_A": 0.0, "largest_change_in_a_distance_under_3.5_A_from_the_start_A": 0.01, "guest's_Bader_charge_e": 1.08}, "notes_on_the_results": {"doubts": ["In r²SCAN and PBEsol and LAK this cell or the clean one lacks the second, refined self-consistent run, so their difference is less sure."]}}, {"guests_per_nm2": 2.78, "guests'_spacing_along_their_rows_and_between_those_A": [6.0, 6.0], "doubts": ["Some of these results are doubtful; see the notes after them."], "results": {"r²SCAN": {"specific_resistance_fOhm_m2": 0.286, "conductance_per_fOhm_m2": 1.41, "perfect_crystal's_ballistic_conductance_per_fOhm_m2": 2.36, "percent_of_channels_reflected": 40.3, "program's_estimate_of_the_k_sum's_error_in_the_conductance_percent": 0.8}, "PBEsol": {"specific_resistance_fOhm_m2": 0.291, "conductance_per_fOhm_m2": 1.394, "perfect_crystal's_ballistic_conductance_per_fOhm_m2": 2.34, "percent_of_channels_reflected": 40.5, "program's_estimate_of_the_k_sum's_error_in_the_conductance_percent": 0.8}, "LAK": {"specific_resistance_fOhm_m2": 0.28, "conductance_per_fOhm_m2": 1.43, "perfect_crystal's_ballistic_conductance_per_fOhm_m2": 2.39, "percent_of_channels_reflected": 40.1, "program's_estimate_of_the_k_sum's_error_in_the_conductance_percent": 0.8}}, "clean_boundary's_specific_resistance_fOhm_m2": {"r²SCAN": 0.194, "PBEsol": 0.201, "LAK": 0.186}, "added_resistance_fOhm_m2": {"r²SCAN": 0.092, "PBEsol": 0.089, "LAK": 0.094}, "added_as_percent_of_the_clean": {"r²SCAN": 47, "PBEsol": 44, "LAK": 51}, "agreement": "All 3 methods with a value have it raise the resistance, by 44% to 51%.", "in_r²SCAN": {"guest's_neighbours_within_1.25_times_its_shortest_bonds_A": {"Rh": [2.5, 2.63, 2.63, 2.63, 2.63, 2.64, 2.65, 2.65, 2.74, 2.75, 2.75]}, "widening_over_the_clean_boundary_A": 0.02, "grains'_slide_from_the_start_A": 0.01, "largest_change_in_a_distance_under_3.5_A_from_the_start_A": 0.06, "guest's_Bader_charge_e": 1.09}, "notes_on_the_results": {"doubts": ["In r²SCAN and PBEsol and LAK this cell or the clean one lacks the second, refined self-consistent run, so their difference is less sure."]}}, {"guests_per_nm2": 8.35, "guests'_spacing_along_their_rows_and_between_those_A": [2.7, 4.5], "doubts": ["Some of these results are doubtful; see the notes after them."], "results": {"r²SCAN": {"specific_resistance_fOhm_m2": 0.493, "conductance_per_fOhm_m2": 1.09, "perfect_crystal's_ballistic_conductance_per_fOhm_m2": 2.36, "percent_of_channels_reflected": 53.7, "program's_estimate_of_the_k_sum's_error_in_the_conductance_percent": 0.8}, "PBEsol": {"specific_resistance_fOhm_m2": 0.489, "conductance_per_fOhm_m2": 1.092, "perfect_crystal's_ballistic_conductance_per_fOhm_m2": 2.34, "percent_of_channels_reflected": 53.4, "program's_estimate_of_the_k_sum's_error_in_the_conductance_percent": 0.8}, "LAK": {"specific_resistance_fOhm_m2": 0.499, "conductance_per_fOhm_m2": 1.089, "perfect_crystal's_ballistic_conductance_per_fOhm_m2": 2.38, "percent_of_channels_reflected": 54.3, "program's_estimate_of_the_k_sum's_error_in_the_conductance_percent": 0.8}}, "clean_boundary's_specific_resistance_fOhm_m2": {"r²SCAN": 0.194, "PBEsol": 0.201, "LAK": 0.186}, "added_resistance_fOhm_m2": {"r²SCAN": 0.299, "PBEsol": 0.288, "LAK": 0.313}, "added_as_percent_of_the_clean": {"r²SCAN": 154, "PBEsol": 143, "LAK": 168}, "agreement": "All 3 methods with a value have it raise the resistance, by 143% to 168%.", "in_r²SCAN": {"guest's_neighbours_within_1.25_times_its_shortest_bonds_A": {"Rh": [2.49, 2.65, 2.67, 2.67, 2.67, 2.67, 2.72, 2.74, 2.74], "Mo": [2.69, 2.69]}, "widening_over_the_clean_boundary_A": 0.05, "grains'_slide_from_the_start_A": 0.02, "largest_change_in_a_distance_under_3.5_A_from_the_start_A": 0.06, "guest's_Bader_charge_e": 0.86}, "notes_on_the_results": {"doubts": ["In r²SCAN and PBEsol and LAK this cell or the clean one lacks the second, refined self-consistent run, so their difference is less sure."]}}], "the_boundary": {"about": "In r²SCAN, for the clean boundary in the periodic bicrystal. A bond joins atoms within 3.24 Å. An atom is disturbed if its neighbours lie, as a root mean square, over a tenth of the shortest bond from their places in either grain.", "lattice_constants_A": [3.801, 3.801, 3.801], "energy_J_m2": 0.515, "excess_volume_A3_per_A2": 0.12, "repeat's_area_A2": 12.0, "the_boundary's_plane_is": "a mirror", "disturbed_atoms_per_nm2": 25.0, "net_bonds_missing_per_nm2": 8.3, "shortest_distances_A": {"bicrystal": {"Rh–Rh": 2.53}, "bulk": {"Rh–Rh": 2.69}}}, "structure_at_8.35_guests_per_nm2": {"guest's_place_among_the_atoms_between_counted_from_0": 8, "repeat_in_the_plane_A": [[2.6874, 0.0, 0.0], [1.3437, 4.4566, 0.0]], "lower_crystal": {"fills_the_heights_below_A": 2.92, "vectors_A": [[-2.6874, 0.0, 0.0], [1.3437, -4.4566, 0.0], [1.3437, -2.0257, 1.1459]], "atoms_A": [["Rh", 1.342, -0.002, 6.931]]}, "atoms_between_A": [["Rh", 1.342, 1.619, 3.505], ["Rh", 1.342, 4.047, 4.638], ["Rh", 2.686, 2.024, 5.781], ["Rh", 1.342, -0.002, 6.942], ["Rh", 1.342, 2.426, 8.056], ["Rh", 2.686, 0.42, 9.238], ["Rh", 2.686, 2.849, 10.385], ["Rh", 1.342, 0.816, 11.577], ["Mo", 1.342, 3.237, 12.659], ["Rh", 2.686, 1.198, 13.893], ["Rh", 1.343, 3.256, 15.154], ["Rh", 1.343, 0.799, 16.248], ["Rh", 2.686, 2.8, 17.443], ["Rh", 2.686, 0.384, 18.558], ["Rh", 1.343, 2.41, 19.717], ["Rh", 2.686, 4.433, 20.856], ["Rh", 2.686, 2.006, 22.0], ["Rh", 1.343, 4.03, 23.148], ["Rh", 1.343, 1.597, 24.291]], "upper_crystal": {"fills_the_heights_above_A": 24.87, "vectors_A": [[2.6874, 0.0, 0.0], [-1.3437, 4.4566, 0.0], [-1.3437, 2.0257, 1.1459]], "atoms_A": [["Rh", 1.343, -0.021, 20.859]]}}, "notes_on_the_results": {"doubts": ["In r²SCAN the guest hardly binds to this boundary, if at all, so it wouldn't gather there. Its site lies 1.3 Å from the plane."]}, "run_times": ["r²SCAN relaxation between two leads, in our DFT code, 2 runs (31 atoms): 23 to 45 s each on 16 vCPUs (AMD EPYC).", "r²SCAN relaxation of a bicrystal and its third vector, in our DFT code (168 atoms): 158 s on 32 vCPUs (AMD EPYC).", "r²SCAN relaxation of a bicrystal and its third vector, in our DFT code (168 atoms): 12 s on one H200.", "r²SCAN relaxation between two leads, in our DFT code, 2 runs (93 to 217 atoms): 138 to 1,537 s each on 32 vCPUs (AMD EPYC, Intel Xeon).", "r²SCAN transmission in our DFT code, 2 runs (135 to 315 atoms): 1,007 to 9,628 s each on 32 vCPUs (AMD EPYC, Intel Xeon).", "PBEsol transmission in our DFT code, 2 runs (135 to 315 atoms): 961 to 6,276 s each on 32 vCPUs (AMD EPYC).", "LAK transmission in our DFT code, 2 runs (135 to 315 atoms): 1,487 to 20,624 s each on 32 vCPUs (AMD EPYC, Intel Xeon).", "r²SCAN transmission in our DFT code, 2 runs (45 atoms): 220 to 870 s each on 16 vCPUs (AMD EPYC).", "PBEsol transmission in our DFT code, 2 runs (45 atoms): 191 to 389 s each on 16 vCPUs (AMD EPYC).", "LAK transmission in our DFT code, 2 runs (45 atoms): 544 to 866 s each on 16 vCPUs (AMD EPYC, Intel Xeon).", "r²SCAN relaxation of a bicrystal and its third vector, in our DFT code, 4 runs (24 to 72 atoms): 20 to 116 s each on 16 vCPUs (AMD EPYC, Intel Xeon)."]}